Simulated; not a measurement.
{"formula": "Na2SrCeBr8", "space_group": "P2/m", "property": "spin–orbit splittings at the band edges", "method": {"name": "r²SCAN with spin–orbit coupling", "program": "dft", "known_error": "In our tests on 11 semiconductors with no atom heavier than tellurium, r²SCAN's split-off energies were typically 5% under the measured ones (in Carrier and Wei, arXiv:cond-mat/0403409), while its gaps are usually too narrow, and its spin splittings have had only one test against measurement (Sakano et al., arXiv:1205.3005)."}, "notes": ["The bands, and so the gap, were made self-consistent with spin–orbit coupling, with no atom moved.", "The crystal has an inversion, which with time reversal keeps every level twofold, so no band's spins are split.", "Coordinates of k are in the reciprocal axes of the conventional cell.", "The remaining notes are on the crystal's structure and ground state.", "r²SCAN leaves the 4f electron of trivalent Ce at the Fermi level, which can make an insulator a metal. A partly filled 4f shell has several states in r²SCAN, and a calculation can end in one that is up to 0.1 eV per atom above the lowest."], "caution": "The crystal's structure or ground state is in some doubt; see the notes after the results.", "structure": {"cell": {"a": 6.575, "b": 8.861, "c": 6.92, "beta": 91.61}, "sites": [["Na", "2i", 0, 0.24, 0], ["Sr", "1g", 0.5, 0, 0.5], ["Ce", "1h", 0.5, 0.5, 0.5], ["Br", "2m", 0.2384, 0, 0.1526], ["Br", "2n", 0.2518, 0.5, 0.1688], ["Br", "4o", 0.2568, 0.273, 0.6531]], "relaxed_in": "r²SCAN+rVV10", "starting_structure": "a calculated one from the Alexandria database"}, "values": {"r²SCAN_gap_without_the_coupling_eV": 0.6, "r²SCAN_gap_with_the_coupling_eV": 0.49, "valence_top_at": "zone-boundary point k = (0, 0.5, 0)", "conduction_bottom_at": "zone-boundary point k = (0, 0.5, 0)", "valence_spin_splitting_meV": 0, "valence_spin_splitting_coefficient_α_eV_Å": 0, "conduction_spin_splitting_meV": 0, "conduction_spin_splitting_coefficient_α_eV_Å": 0}, "ground_state": {"method": "r²SCAN+rVV10", "program": "dft", "energy_above_hull_meV_per_atom": 54, "magnetic_order": "none"}, "notes_on_the_results": {"notes": ["Without the coupling, the conduction edge at the zone-boundary point k = (0.5, 0, −0.5) has three levels within 182 meV. With it, the second pair of levels there lies 173 meV higher than the first, and the third 252 meV higher. The closest fit to one threefold level has a split-off energy of 140 meV. That doesn't count as a value, since they may be unrelated f levels of Ce.", "Without the coupling, the valence edge isn't a threefold level that lies clear of the other bands, so it gets no split-off energy.", "The remaining notes are on the crystal's structure and ground state.", "At its size, the gap in r²SCAN+rVV10 is typically 20 to 40% too narrow, by our tests, and can be under half the real one.", "Its Ce comes out tetravalent, with no moment, which is doubtful in a compound without N, O, F or Cl: in our tests Ce was trivalent in all 30 such compounds that had a gap and a measured structure, though most of their formulas ask for that. So the real crystal, if it exists, may have moments on Ce, and then a narrower gap or none, whatever the method's usual error."]}, "run_times": {"this_property": ["r²SCAN single point, 2 runs (12 atoms): 14 s (24 k-points) and 32 s (96 k-points) on 4 vCPUs (Intel Xeon).", "r²SCAN single point with band energies, 2 runs (12 atoms, 60 k-points): 13 s (bands at 54 k-points) and 20 s (bands at 124 k-points) on 16 vCPUs (Intel Xeon).", "r²SCAN+SOC single point with band energies (12 atoms, 36 k-points, with a search for the band edges over many further k-points): 21 s on 16 vCPUs (Intel Xeon).", "Together these used 17 vCPU-minutes."]}}